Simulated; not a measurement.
{"formula": "CaGeSiO5", "space_group": "C2/c", "property": "point defect", "of": {"defect": "Ce on Ca's site"}, "method": {"name": "r²SCAN supercell at one k-point, searched from several starting structures in PBEsol, corrected for its size, and set against HSE06's band edges", "program": "VASP 6.6.1, with our DFT code for the band edges and the permittivity, and pydefect 0.10.1 for the correction", "known_error": "Levels of a 4f shell weren't checked against measurement, but in r²SCAN Eu's lay 1.1 and 2.9 eV nearer the valence band, in two crystals, than an empirical model of spectra puts them; formation energies were 0.5 eV off for Schottky and Frenkel pairs, nearly all in halides, and a like calculation of neutral oxygen vacancies was 0.8 eV off."}, "notes": ["Charges from +2 to −2 were calculated, in a supercell of 80 atoms whose images lie 9.6 Å apart. There, at one mean-value k-point, away from Γ, VASP relaxed 21 defect structures with PBEsol, and then, with r²SCAN, the best at each charge that the defect held. A relaxation stops, often at its first step in the second functional, once it is predicted to gain under 4 meV more in the first or 8 meV in the second, and that gain is counted. One that runs out of steps may have up to 50 meV left. The size correction (after Kumagai and Oba) uses a static permittivity of 9.5 to 11.9 by axis.", "Only the nearest neighbours are listed, so longer bonds may be left out.", "The remaining notes are on the crystal's structure and ground state.", "The gap in r²SCAN is typically 20 to 30% too narrow, by our tests."], "caution": "Some of these results are doubtful; see the notes after them.", "structure": {"cell": {"a": 6.483, "b": 8.606, "c": 6.767, "beta": 113.52}, "sites": [["Ca", "4e", 0, 0.3326, 0.25], ["Ge", "4a", 0, 0, 0], ["Si", "4e", 0, 0.6843, 0.25], ["O", "4e", 0, 0.0714, 0.25], ["O", "8f", 0.1014, 0.2063, 0.6121], ["O", "8f", 0.1887, 0.433, 0.9148]], "relaxed_in": "r²SCAN", "starting_structure": "a calculated one from the Open Quantum Materials Database"}, "values": {"stable_charges": null, "transition_levels": null, "formation_energy_with_fermi_level_at_valence_band_top_eV": null, "formation_energy_with_fermi_level_in_mid_gap_eV": null}, "ground_state": {"method": "r²SCAN", "program": "our DFT code", "energy_above_hull_meV_per_atom": 0, "magnetic_order": "none"}, "notes_on_the_results": {"notes": ["The band edges are HSE06's, by our DFT code, 5.7 eV apart. Aligned by the mean electrostatic potential, HSE06's valence-band top lies 0.87 eV below r²SCAN's, and its conduction-band bottom 0.32 eV above r²SCAN's, whose gap is 4.53 eV with the supercell's settings. Unless it is said below, a deep level stays put while those edges move, so its depth changes by that edge's shift.", "The defect's levels aren't settled, since at a charge of −1 and −2 a run didn't finish or didn't settle.", "The study goes on without counting those runs of the defect, so none of the numbers below is settled. As the Fermi level rises through the gap, the defect's charge goes from +2 to +1, then −1. (+2/+1) lies 2.11 eV above the valence-band top and 3.61 eV below the conduction-band bottom. (+1/−1) isn't settled: at a charge of 0, a further electron may well be held like the one before it, but this method can't show by how much. Whatever that state's energy, the charges +1 and −1 cross 5.12 eV above the valence-band top and 0.60 eV below the conduction-band bottom, so the donor level is at least that deep. The charge of −1 may not be stable at all, since the state at a charge of 0 may lie lower.", "At a charge of +2, it has 7 O at 2.22 to 2.47 Å, where Ca had 7 O at 2.25 to 2.52 Å. At a charge of +1, with one unpaired electron and 98% of the atoms' spin on one Ce, it has 7 O at 2.30 to 2.55 Å, where Ca had 7 O at 2.25 to 2.52 Å. At a charge of −1, with one unpaired electron and 96% of the atoms' spin on one Ce, it has 7 O at 2.33 to 2.71 Å, where Ca had 7 O at 2.25 to 2.52 Å, and lies 0.3 Å off the site, and one O atom has moved 0.7 Å off its site.", "Formation energy, not settled: 0.10 eV with the Fermi level in mid-gap (−4.86 eV at the valence-band top and 1.76 eV at the conduction-band bottom), under the conditions of growth that favour the defect most, with chemical potentials, counted from the elements at 0 K, of −5.80 eV for Ce and −4.69 eV for Ca, in equilibrium with elemental Ge, solid SiO₂ from the Materials Project, solid GeO₂ from the Materials Project and solid Ca₂Ce₃Si₃O₁₃ (structure by analogy). Where the energy is below zero, the defect would form until it had moved the Fermi level.", "At a charge of +2 the defect can capture an electron from the conduction-band bottom, which frees 3.61 eV. Its luminescence isn't settled, since its levels aren't, so these numbers are only for information. The atoms then move, by 1.2 amu^½ Å in mass-weighted distance, and give 0.90 eV to phonons, so the emission peaks at 2.72 eV. Of that relaxation, 0.40 eV is the correction for the cell's size, mostly for the ions' polarisation beyond it. The motion and its forces are only those within the cell. By the forces that set off that motion, the phonons' mean energy is 75 meV, and so the Huang–Rhys factor is 12. That makes the band 0.61 eV wide at half its height in the cold, and 0.65 eV at 300 K. The two states' parabolas cross 2.1 eV up, which is the classical barrier to capture without light. Any error in HSE06's gap passes into these energies.", "At a charge of −1 and −2 at least one starting structure didn't settle, or rearranged the whole cell, and is left out. Where Ce has a partly filled d or f shell, its levels are less sure, since r²SCAN misplaces such a shell. Spin–orbit coupling is left out, though it is strong in the f shell of Ce.", "These further numbers aren't settled. By r²SCAN's own states, at +2, +1, 0, −1 and −2, (+1/0) lies 0.12 eV inside the conduction band. A carrier in a wide orbital is counted from its band edge there, and moves with it from r²SCAN to HSE06. The energy of so spread an electron depends on the cell. At its one k-point, the perfect crystal's lowest empty level lies 0.44 eV above the conduction-band bottom."]}, "run_times": {"this_property": ["Our DFT code, r²SCAN single point (16 atoms, 63 k-points): 8 s on 4 vCPUs (AMD EPYC).", "Our DFT code, HSE06 single point with band energies (16 atoms, 30 k-points, bands at 1 k-point): 46 s on 16 vCPUs (AMD EPYC).", "Our DFT code, r²SCAN single point with band energies (16 atoms, 135 k-points, bands at 4 k-points): 15 s on 4 vCPUs (AMD EPYC).", "Our DFT code, r²SCAN DFPT Γ-point phonons, permittivity and Born charges with their ground state (16 atoms, 63 k-points, further k-points of its own for the field's response): 18 s on 16 vCPUs (AMD EPYC).", "pydefect, finite-size charge corrections, 18 runs: 2 to 3 s each on 4 vCPUs, summing to 38 s.", "Its runs, timed or not, include those on the perfect crystal, and any on an element, but not those behind its hull of competing phases."]}}